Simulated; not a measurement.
{"formula": "GaCrV3Se8", "space_group": "R3m", "property": "lattice thermal conductivity", "of": {"temperature_K": 600}, "method": {"name": "the phonons' Boltzmann equation with three-phonon, four-phonon and isotope scattering but none by spins, and wave-like tunnelling between branches, on forces from r²SCAN", "program": "The DFT code, phono3py 4.13 and FourPhonon 1.3, with our own scripts for the force constants", "known_error": "In our test of r²SCAN near 300 K on 44 crystals that are bonded in three dimensions, it lay typically 13% above single crystals' measured values and 50% above polycrystals', and one in ten was off by a factor of 2. None of those was a metal or a magnet, or held hydrogen."}, "notes": ["The crystal is taken as perfectly ordered, and any mixing of its elements on one kind of site, as in a solid solution, would usually lower the conductivity, and greatly if their masses differ widely.", "The conductivity is a mean over directions, for the perfect lattice as it is at 0 K, whether or not that survives to this temperature.", "The force constants were fitted to the forces in 108 randomly displaced supercells, without the long-range forces of Born charges, for which the crystal's gap in r²SCAN is too narrow.", "The forces are those of the ferromagnetic state that was calculated, at 0 K. Heat that the spins carry is left out, and so is their scattering of phonons. That scattering would lower the lattice's part, above all where the spins are disordered. In our test at 300 K, MnF₂, MnO and MnTe, and NiO and Fe₂O₃ with a U, came out at 0.7 to 1.4 times their measured conductivities, but Cr₂O₃ at 3.4 times.", "The strongest bonds set the cubic forces' share, which says little of a loosely held atom.", "The carriers' medians are weighted by the heat that each mode carries, and that of the free path needn't be the product of the other two. These medians follow whichever modes still carry the heat, so more scattering can raise them.", "Branches are counted from the lowest at each wavevector.", "The phonons' mesh has 729 wavevectors, and a listed mode's share of the heat is that of all its equivalent wavevectors together. The modes nearest Γ also stand for the longer waves that the mesh misses, so their shares, and those of the lowest frequencies, depend on the mesh.", "Tunnelling between branches is in the conductivity, and is left out of the shares of the heat and of the medians.", "An element's sites are numbered in the order in which the structure lists them.", "The heat capacity and the diffusivity too are the vibrations' alone.", "Wavevectors q are in the reciprocal axes of the conventional cell.", "The remaining notes are on the crystal's structure and ground state.", "r²SCAN can choose the wrong magnetic order, or give one to a crystal that really has none."], "caution": "The crystal's structure or ground state is in some doubt; see the notes after the results.", "values": {"conductivity_W_per_m_K": 2.9, "conductivity_by_axis_W_per_m_K": {"a": 2.9, "b": 2.9, "c": 2.9}, "isotopically_pure_conductivity_W_per_m_K": 2.9, "conductivity_in_100_nm_grains_W_per_m_K": 1.9, "conductivity_by_axis_within_one_100_nm_grain_W_per_m_K": {"a": 1.9, "b": 1.9, "c": 1.8}, "frequency_below_which_heat_is_carried_in_100_nm_grains_cm-1": {"50%": 50, "90%": 90}, "percent_of_heat_by_the_lowest_three_branches_in_100_nm_grains": 87, "lattice_thermal_diffusivity_mm2_per_s": 1.5, "isochoric_heat_capacity_MJ_per_m3_K": 1.91, "heat_carriers": {"median_free_path_nm": 42, "median_speed_km_per_s": 2.5, "median_lifetime_ps": 15, "percent_of_heat_capacity_that_carries_half_the_heat": 0.59}, "frequency_below_which_heat_is_carried_cm-1": {"50%": 40, "90%": 76}, "percent_of_heat_by_frequency_cm-1": {"0 to 20": 9, "20 to 30": 26, "30 to 40": 14, "40 to 50": 13, "50 to 60": 16, "60 to 70": 10, "70 to 80": 4, "80 to 90": 2, "90 to 100": 2, "over 100": 5}, "percent_of_heat_by_branch": {"1": 22, "2": 36, "3": 33, "4": 1, "5": 1, "6": 1, "7 to 39": 5}, "modes_that_carry_the_most_heat": [{"branch": 3, "at": "q = (1/9, 0, 0)", "equivalent_wavevectors": 6, "frequency_cm-1": 27, "speed_km_per_s": 4.5, "lifetime_ps": 57, "percent_of_heat": 8.6}, {"branch": 2, "at": "q = (1/9, 0, 0)", "equivalent_wavevectors": 6, "frequency_cm-1": 15, "speed_km_per_s": 2.6, "lifetime_ps": 91, "percent_of_heat": 4.7}, {"branch": 3, "at": "q = (0, 0, 1/3)", "equivalent_wavevectors": 2, "frequency_cm-1": 29, "speed_km_per_s": 4.6, "lifetime_ps": 66, "percent_of_heat": 4.2}, {"branch": 2, "at": "q = (1/9, 0, 1/3)", "equivalent_wavevectors": 6, "frequency_cm-1": 23, "speed_km_per_s": 2.7, "lifetime_ps": 60, "percent_of_heat": 3.1}, {"branch": 2, "at": "q = (0, 1/9, 1/3)", "equivalent_wavevectors": 6, "frequency_cm-1": 23, "speed_km_per_s": 2.7, "lifetime_ps": 55, "percent_of_heat": 2.9}, {"branch": 3, "at": "q = (0, 1/9, 1/3)", "equivalent_wavevectors": 6, "frequency_cm-1": 35, "speed_km_per_s": 4.1, "lifetime_ps": 23, "percent_of_heat": 2.6}, {"branch": 3, "at": "q = (1/9, 0, 1/3)", "equivalent_wavevectors": 6, "frequency_cm-1": 37, "speed_km_per_s": 4.2, "lifetime_ps": 20, "percent_of_heat": 2.5}, {"branch": 3, "at": "q = (1/9, 1/9, 1/3)", "equivalent_wavevectors": 12, "frequency_cm-1": 50, "speed_km_per_s": 4.0, "lifetime_ps": 12, "percent_of_heat": 2.1}], "heat_capacity_weighted_anharmonic_linewidth_percent_of_frequency": 2.6, "cubic_forces_at_classical_thermal_displacements_percent_of_harmonic": 25, "four_phonon_percent_of_heat_carrying_phonons_scattering": 5, "tunnelling_percent_of_conductivity": 5}, "structure": {"cell": {"a": 7.292, "c": 18.063}, "sites": [["Ga", "3a", 0, 0, 0], ["Cr", "3a", 0, 0, 0.3761], ["V", "9b", 0.1896, 0.8104, 0.2012], ["Se", "3a", 0, 0, 0.1347], ["Se", "3a", 0, 0, 0.6253], ["Se", "9b", 0.1641, 0.8359, 0.4531], ["Se", "9b", 0.178, 0.822, 0.9501]], "relaxed_in": "r²SCAN", "starting_structure": "a calculated one from the Alexandria database"}, "ground_state": {"method": "r²SCAN", "program": "dft", "energy_above_hull_meV_per_atom": 0, "magnetic_order": "ferromagnetic"}, "notes_on_the_results": {"notes": ["The conductivity would be 5% higher without four-phonon scattering, and unchanged in the relaxation-time approximation.", "Our own correction for the longest sound waves, which phono3py's mesh samples poorly, gives 14% of the conductivity.", "The grains' walls are taken to scatter every phonon. The conductivity in grains includes 0.16 W/(m K) of tunnelling, which was calculated again with the walls' scattering added to the modes' widths. The values by axis within one grain include tunnelling.", "Tunnelling isn't calculated again for the mean values without four-phonon scattering and with one isotope of each element, but is held at 0.16 W/(m K).", "By the fitted force constants, the lowest optical mode at Γ is 89 cm⁻¹, with 71% of its kinetic energy on Se (31% on Se3 and 29% on Se2) and 20% on V; and the lowest mode of the waves that double the cell, at q = (0, 0, 3/2), is 48 cm⁻¹, moving the atoms mostly perpendicular to c, with 71% of its kinetic energy on Se (26% on Se4 and 23% on Se3) and 25% on V. A mode can be low because its atoms are heavy, so these shares needn't show which atom is held most loosely.", "A separate calculation of its harmonic spectrum, by frozen waves, found no imaginary mode at its own wavevectors.", "The remaining notes are on the crystal's structure and ground state.", "Calculated moments can open a gap as narrow as this crystal's in one that is really a metal, as r²SCAN's do in TaSe₂, though a real gap may also be wider."]}, "run_times": {"this_property": ["Drawing of randomly displaced supercells: 1 s on 4 vCPUs (AMD EPYC).", "r²SCAN single point, 112 runs (spin-polarised): from 49 s (39 atoms, 24 k-points) to 6.3 min (65 atoms, 40 k-points) on 16 vCPUs, summing to 3.8 h.", "phono3py and FourPhonon, phonon Boltzmann transport with three-phonon scattering and randomly sampled four-phonon processes, after a fit of force constants to given forces (13 atoms, 729 three-phonon q-points): 5.6 min on 16 vCPUs (AMD EPYC).", "Together these used 62 vCPU-hours."]}}